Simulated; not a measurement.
{"formula": "RbNa2PO4", "space_group": "I-42m", "property": "Bader charges", "method": {"name": "r²SCAN, with Bader's analysis of the density", "program": "our DFT code", "known_error": "In our tests on over 100 crystals, our DFT code's and VASP's mean charges of an element differed by 0.01 e in the median, and by about 0.3 e at most, in perchlorates, where our DFT code's match a calculation with all the electrons."}, "notes": ["A Bader charge is not an oxidation state: in a salt it's usually smaller, and in an alloy it also counts how the atoms share the space.", "Our own script averages the atoms' charges, and gives any maximum of the density on a bond between two like atoms of a non-metal or metalloid to those atoms.", "The remaining notes are on the crystal's structure and ground state.", "The gap in r²SCAN is typically 20 to 30% too narrow, by our tests."], "structure": {"cell": {"a": 5.64, "c": 7.307}, "sites": [["Rb", "2a", 0, 0, 0], ["Na", "4d", 0, 0.5, 0.25], ["P", "2b", 0, 0, 0.5], ["O", "8i", 0.1594, 0.1594, 0.3782]], "relaxed_in": "r²SCAN", "starting_structure": "a calculated one, made by putting other elements into a structure from the Materials Project or the Crystallography Open Database and relaxing it with the learned potential PET-OMat"}, "values": {"mean_charges_e": {"Rb": 0.85, "Na": 0.88, "P": 3.84, "O": -1.61}, "mean_basin_volumes_Å3": {"Rb": 24.1, "Na": 9.0, "P": 2.9, "O": 17.8}}, "ground_state": {"method": "r²SCAN", "program": "our DFT code", "energy_above_hull_meV_per_atom": 2, "magnetic_order": "none"}, "run_times": {"this_property": ["Our DFT code, r²SCAN single point with Bader charges (8 atoms, 7×7×7 k-mesh): 20 s on 4 vCPUs (Intel Xeon)."]}}